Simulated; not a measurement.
{"formula": "NaBa3Pu2O9", "space_group": "P1", "property": "orbital make-up of the electronic states", "method": {"name": "r²SCAN+U (U = 1 eV on Pu), with Löwdin's projections of the states", "program": "dft", "known_error": "We haven't tested it with a U on an f shell, and without a U another choice of orbitals often changes a share by 10 to 60% of itself, and typically moves a centre by 0.1 eV, or by 0.3 for an early metal's d and 0.7 for a metal's p."}, "notes": ["The DFT code projects the states on free atoms' orbitals, made orthogonal by Löwdin's method, and our own script averages over energy, so counts and shares are approximate.", "A shell's centre is the mean energy of the middle 80% of its filled states, over all its element's atoms, and its marks are the means around their 10% and 90% points. Its count includes its share of the bonds, so a formally empty shell has one too.", "What a shell has below the lowest energy that is counted, as in the 2s bands of N, O and F, is left out, so its count can be short.", "Energies are from the valence-band top, and states are counted down to −12 eV, or −17 for Ba 5p. A shell may have gaps between its marks, so its centre is a mean and needn't be a level. Weight in a distant band can pull a mark far out, and the centre too.", "The U lowers the filled states of the shell that it acts on and raises the empty ones, so these figures depend on its size.", "In reality the 5f states of Pu are much changed by spin–orbit coupling and by correlation, which are left out, so their figures are only a rough guide.", "The shares of the highest filled and the lowest empty state are means over any states that are degenerate with them. Those within 0.3 eV can differ, since a flatter band nearby can outweigh that state.", "The rest of the states lies in shells that aren't named, such as most elements' outer s, or in no orbital, as between the atoms. Most metals' empty p shells aren't projected on, so their neighbours' counts and shares take in part of that weight.", "The empty d shell of Ba is projected on for the shares, and not for the counts.", "The d shells of Ba and Pu are wide enough to take in part of the neighbours' states, so their weight in the filled states can be too high.", "These states are calculated without spin–orbit coupling, which would split Ba 5p.", "The remaining notes are on the crystal's structure and ground state.", "With spin–orbit coupling a gap in r²SCAN+U is usually too narrow, so it needn't be nearer the real one than the gap without.", "r²SCAN+U can choose the wrong magnetic order, or give one to a crystal that really has none.", "With a U, an order of the f orbitals can distort a crystal far more than it really does."], "caution": "The crystal's structure or ground state is in some doubt; see the notes after the results.", "values": {"filled_shells": {"Ba 5p": {"electrons_per_atom": 5.9, "centre_eV": -11.46, "lower_mark_eV": -11.7, "upper_mark_eV": -10.8}, "Pu 6d": {"electrons_per_atom": 1.7, "centre_eV": -3.49, "lower_mark_eV": -6.8, "upper_mark_eV": -2.2}, "Pu 5f": {"electrons_per_atom": 4.7, "centre_eV": -1.84, "lower_mark_eV": -3.2, "upper_mark_eV": -0.2}, "O 2p": {"electrons_per_atom": 4.8, "centre_eV": -2.34, "lower_mark_eV": -3.9, "upper_mark_eV": -0.9}}, "shares_within_0.3_eV_of_the_valence_band_top_percent": {"Pu 5f": 53, "O 2p": 41, "Ba 5d": 3, "Pu 6d": 1, "the rest": 2}, "shares_within_0.3_eV_of_the_conduction_band_bottom_percent": {"Pu 5f": 79, "O 2p": 16, "Ba 5d": 2, "Pu 6d": 1, "the rest": 2}, "shares_of_the_highest_filled_state_percent": {"Pu 5f": 50, "O 2p": 46, "Ba 5d": 2, "Pu 6d": 1, "the rest": 2}, "shares_of_the_lowest_empty_state_percent": {"Pu 5f": 81, "O 2p": 13, "Ba 5d": 3, "Pu 6d": 1, "the rest": 2}}, "structure": {"cell": {"a": 6.08, "b": 6.106, "c": 7.503, "alpha": 89.44, "beta": 89.91, "gamma": 60.43}, "sites": [["Na", "1a", 0, 0, 0], ["Ba", "1a", 0.0122, 0.9856, 0.4867], ["Ba", "1a", 0.3358, 0.3342, 0.8611], ["Ba", "1a", 0.6681, 0.666, 0.1495], ["Pu", "1a", 0.3411, 0.3272, 0.3381], ["Pu", "1a", 0.6711, 0.6591, 0.6661], ["O", "1a", 0.0252, 0.5206, 0.5271], ["O", "1a", 0.13, 0.2267, 0.1832], ["O", "1a", 0.2112, 0.6577, 0.1939], ["O", "1a", 0.3415, 0.7891, 0.8012], ["O", "1a", 0.4852, 0.9559, 0.4826], ["O", "1a", 0.5765, 0.4292, 0.5074], ["O", "1a", 0.6388, 0.1497, 0.1705], ["O", "1a", 0.7616, 0.8749, 0.8151], ["O", "1a", 0.8421, 0.3766, 0.8366]], "relaxed_in": "r²SCAN+U (U = 1 eV on Pu)", "starting_structure": "a calculated one from the Alexandria database"}, "ground_state": {"method": "r²SCAN+U", "program": "dft", "energy_above_hull_meV_per_atom": 41, "magnetic_order": "antiferromagnetic", "kind_of_order_is_decided_in_this_method": false}, "notes_on_the_results": {"notes": ["The highest energy at which Ba 5p holds most of the states is −11.20 eV, and the next band begins 6.80 eV above that.", "The remaining notes are on the crystal's structure and ground state.", "The crystal's relaxation began in space group P-3m1 with 15 atoms in the primitive cell, and didn't keep that symmetry.", "The ground state's moments on plutonium are the spins alone, without the orbital moments that spin–orbit coupling brings. The real moments on plutonium, and their order, may be quite different, or they may vanish.", "The magnetic order is undecided, since the lowest states are too close to rank with confidence.", "The electrons with a U may settle in several states, and this is the lowest that a search found in this cell."]}, "run_times": {"this_property": ["r²SCAN+U single point with density of states, 2 runs (30 atoms, 75 k-points, 484-point k-mesh for the density of states, spin-polarised): 9.3 to 23 min each on 16 vCPUs.", "Of these, the runs added for the analysis of the shells (methods run: r²SCAN+U) used 6.2 vCPU-hours.", "Of these, the runs added for the analysis of the band edges (methods run: r²SCAN+U) used 2.5 vCPU-hours.", "A calculation may also rest on runs that weren't added for it."]}}